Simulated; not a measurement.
{"formula": "K2CrH2F8", "space_group": "P2_1/c", "property": "relaxed structure and formation energy", "method": {"name": "r²SCAN+U (U = 1 eV on Cr)", "program": "dft", "known_error": "On oxides and halides with a U in our tests, it missed measured formation enthalpies by 0.03 eV per atom and volumes by 1% on average. Its competing phases and elements may have used one too. Put on one zero, their energies agreed within 0.13 meV per atom in nine of ten, but about one magnetic run in fifty ended in another state."}, "notes": ["The hull is built from a list of measured and predicted phases of these elements, in the same method. Most of those were relaxed by a learned potential and then loosely by DFT, which in a few left the potential's cell as it was.", "The energies of the metals with a U, and of O₂, F₂ and Cl₂, each have a shift that is fitted to measured formation enthalpies.", "In our tests on fluorides of Cr and Co, the method favoured the metal's higher valence by about 0.2 eV per metal atom, which bears on the energy above the hull.", "A label such as F1 counts that element's sites, in the structure's order.", "The formation energy is relative to bcc K, Cr's fitted energy, H₂ molecules and F₂'s fitted energy.", "Our list of phases has no other structure of this formula, so none was compared.", "In our tests on five chlorides and bromides, the gap in r²SCAN with a U was up to 1.5 eV too narrow. We have tested no fluoride, whose gap may be several eV too narrow.", "r²SCAN+U can choose the wrong magnetic order, or give one to a crystal that really has none."], "caution": "Some of these results are doubtful; see the notes after them.", "structure": {"cell": {"a": 5.223, "b": 7.996, "c": 8.448, "beta": 92.1}, "sites": [["K", "4e", 0.4249, 0.1864, 0.7094], ["Cr", "2a", 0, 0, 0], ["H", "4e", 0.1351, 0.6684, 0.0538], ["F", "4e", 0.0916, 0.2258, 0.9632], ["F", "4e", 0.1726, 0.005, 0.1888], ["F", "4e", 0.2973, 0.6087, 0.0623], ["F", "4e", 0.2848, 0.5675, 0.4059]], "relaxed_in": "r²SCAN+U (U = 1 eV on Cr)", "before_relaxation": {"source": "a calculated one from the Materials Project", "space_group": "P2_1/c", "cell": {"a": 5.349, "b": 8.101, "c": 8.427, "beta": 92.67}, "sites": [["K", "4e", 0.4339, 0.1869, 0.7186], ["Cr", "2a", 0, 0, 0], ["H", "4e", 0.1218, 0.6594, 0.05], ["F", "4e", 0.0945, 0.2277, 0.967], ["F", "4e", 0.1506, 0.0053, 0.2006], ["F", "4e", 0.2808, 0.5984, 0.0597], ["F", "4e", 0.2935, 0.57, 0.419]]}}, "values": {"formation_energy_eV_per_atom": -2.594, "energy_above_hull_meV_per_atom": 0, "band_gap_eV": 1.46, "gap_is_direct": true, "least_direct_gap_eV": 1.46, "density_g_per_cm3": 2.68, "volume_Å3_per_atom": 13.56, "magnetic_order": "ferromagnetic", "kind_of_order_is_decided_in_this_method": false, "net_moment_μB_per_formula_unit": 2.0, "dimensions_of_bonding": 3, "is_polar": false, "nearest_neighbours_Å": {"H–F": 0.97, "Cr–F": 1.8, "K–F": 2.69}, "neighbours": {"K": "9 F at 2.69 to 2.88 Å", "Cr": "6 F (4 at 1.80 and 2 at 1.90 Å) [CrF₆ octahedron]", "H": "1 F at 0.97 Å, facing 1 F at 1.46 Å (F–H···F 174°)", "F1": "1 H at 1.46 Å (bonded to another atom), 1 Cr at 1.90 Å and 2 K at 2.75 and 2.83 Å", "F2 and F4": "1 Cr at 1.80 Å and 2 K at 2.69 to 2.80 Å", "F3": "1 H at 0.97 Å and 3 K (1 at 2.74, 1 at 2.83 and 1 at 2.88 Å)"}, "shortest_distances_of_other_pairs_Å": {"K–Cr": 3.68}, "lowest_mixture_of_other_formulas": [{"formula": "KH4F5", "space_group": "I4_1/a", "share_of_atoms": 0.385, "formation_energy_eV_per_atom": -2.013, "structure_is_from": "the Materials Project"}, {"formula": "K2CrF6", "space_group": "P-3m1", "share_of_atoms": 0.346, "formation_energy_eV_per_atom": -2.98, "structure_is_from": "OQMD"}, {"formula": "KCrF5", "space_group": "Pmc2_1", "share_of_atoms": 0.269, "formation_energy_eV_per_atom": -2.872, "structure_is_by_analogy": true}], "energy_above_that_mixture_meV_per_atom": -15}, "notes_on_the_results": {"notes": ["DFT reaches this structure both by itself and after a learned potential has taken the relaxation's first steps. No distortion of lower symmetry was looked for, except any that an order of spins or orbitals brings, so the crystal may be unstable against one.", "The lowest orders that were compared lie within 1 meV per magnetic atom of each other, so in this method the crystal would order only below about 10 K, if at all, unless other pairs of spins couple more strongly.", "The magnetic order is undecided, since the lowest states are too close to rank with confidence.", "Occupations of the d shells' natural orbitals, out of 1 for each spin, with U = 1 eV on Cr: Cr, majority 0.97 × 2, 0.37, 0.29 × 2 and minority 0.30, 0.27, 0.20, 0.14 × 2.", "The electrons with a U may settle in several states, and this is the lowest that a search found in this cell.", "The band gap is direct, at Γ. Both edges of the gap belong to the majority spin."]}, "run_times": {"relaxation_and_ground_state": ["The learned potential PET-OMat, first guess at the structure, which DFT may not use (26 atoms): 16 s on 4 vCPUs (Intel Xeon).", "r²SCAN+U single point, 7 runs (26 atoms, spin-polarised): from 14 s (16 k-points, light settings) to 29 s (24 k-points) on 4 vCPUs (AMD EPYC), summing to 2.6 min.", "r²SCAN+U single point, 11 runs (spin-polarised): from 10 s (26 atoms, 24 k-points, light settings) to 68 s (52 atoms, 64 k-points) on 16 vCPUs (AMD EPYC), summing to 4.4 min.", "r²SCAN+U search for the lowest filling of the orbitals, 3 runs (26 atoms, 12 k-points, spin-polarised, light settings): 20 s to 2.3 min each on 4 vCPUs (AMD EPYC), summing to 4.1 min.", "r²SCAN+U relaxation, 2 runs (26 atoms, spin-polarised): 19 s (16 k-points, 6 steps) and 21 s (24 k-points, 8 steps) on 16 vCPUs (AMD EPYC).", "r²SCAN+U single point (26 atoms, 24 k-points, light settings): 16 s on 4 vCPUs (AMD EPYC).", "r²SCAN+U single point with band energies, 2 runs (26 atoms, 128 k-points, spin-polarised): 26 s (bands at 19 k-points) and 42 s (bands at 76 k-points) on 16 vCPUs (AMD EPYC).", "Together these used 2.1 vCPU-hours."]}}